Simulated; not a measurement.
{"film": "amorphous In–Zn oxide (In:Zn = 1:5)", "defect": "two H in an oxygen vacancy", "method": "Plane-wave PAW DFT in VASP 6.6.1, with the potentials In_d, Ga_d_GW, Zn, O and H, at 450 eV, in a periodic amorphous cell of about 72 metal atoms, made self-consistent at the one k-point (¼, ¼, ¼). Each run begins with a rough one in PBEsol, which in a charged cell gives a BRMIX warning, as it starts from neutral atoms. Every run is a single point at a structure that r²SCAN relaxed in our DFT code, in a cell that a learned potential had quenched. A defect's structure is a minimum from a search about one site. It needn't be the lowest there, nor its charge the stable one. The cell has one defect for about 100 O, and a uniform background cancels any charge. Its O are matched to the perfect film's by the least movement, which also names any vacant site, and a distance from the defect is from the nearest of that site and its H. r²SCAN and LAK are meta-GGAs, and HSE06 is a screened hybrid. A hyperfine coupling, as ESR or ENDOR sees it, is between the cell's one unpaired electron and a nucleus, with the atoms at rest, scalar relativity and no spin–orbit coupling. It has an isotropic (Fermi contact) part and a dipolar one, and its principal values include both. The core's polarisation is included for O, and left out for the metals. The nuclear g-factors are 5.586 for ¹H, −0.758 for ¹⁷O, 1.231 for ¹¹⁵In, 1.344 for ⁶⁹Ga and 0.350 for ⁶⁷Zn, from PySCF's table. An atom's spin is that within its own sphere, so the atoms' spins add up to less than one, and H's small sphere holds only about 37% of a neutral H atom's. The spread is the share of the atoms over which the spin lies, by the participation ratio of their spins' sizes. The pattern's standard deviation is that in field of all the ESR lines together, resolved splittings included, from the couplings of all the cell's In, Ga and H, taken as those isotopes, over all directions, at a g of 2 and in a much greater field. It isn't one line's width, and where one nucleus gives most of it, ESR may see separate lines. In, Ga and Zn count as bonded to O within 2.65, 2.35 and 2.5 Å, and to H within 2.45, 2.2 and 2.25, and H to O within 1.3.", "film's_making": "The film is modelled by 6 cubic, periodic and stoichiometric cells of 150 atoms, with no surface and no hydrogen of their own. A learned potential cooled each from a melt, at 30 K/ps from 1,900 to 700 K, at no pressure. Most compositions were cooled more slowly, but those like this one then tend to crystallise. 2 more of this film's cells were dropped for beginning to crystallise. r²SCAN relaxed the cells to zero pressure, though a cube keeps a shear stress of about 1 GPa, and aged them: it put a vacancy (neutral, and +2) or a proton at each O, or a hydride beside each metal atom, relaxed, undid that and relaxed again, and kept any form that was over 0.04 eV lower with no O–O or metal–metal bond. A wider search can still find lower ones. A sputtered or ALD film isn't made so, and its structure may differ.", "known_errors": "Such a form is almost never the stable one, and many sites have none. Of about 2,100, 99% lay over the mean of the two neighbouring charges in HSE06, and a neutral H atom by 1.7 to 3.2 eV. In eight small radicals in r²SCAN, each element's largest principal values were on average within 3% of those of PySCF with all electrons. In another, whose spin lies in a p orbital of O, r²SCAN's isotropic part there was 50% too large, and HSE06's 4%. At a Zn with spin in its d shell, the core's term that is left out can exceed the isotropic coupling. In six defects' cells in r²SCAN, four k-points moved the largest isotropic coupling by at most 3%, though in three the gap closed, so a larger cell, which wasn't tried, might not hold the electron so. LAK's and HSE06's values are at r²SCAN's structure, and would differ at their own. No second code has repeated a film.", "lab_check": "Against the largest principal values at ten nuclei, of interstitial Zn in ZnSe, H in CaF₂, muonium in MgO and the radicals ZnH, GaO and InO, HSE06's median miss was 5%, with eight within 30%, which passes our bars of 15% and three quarters. r²SCAN's was 5%, and LAK's 6%. But the only Ga and In among them, in GaO and InO, were 46 and 68% too small in HSE06, 30 and 44% in r²SCAN, and 10 and 12% in LAK. We found no measured coupling of a vacancy, or in a film.", "series": "Hyperfine couplings: pairs of H in oxygen vacancies in amorphous In–Zn oxide (In:Zn = 1:5)", "cell": {"name": "cell 6, site 120", "atoms_with_no_defect": "In12 Zn60 O78", "side_Å": 12.22, "film's_density_g/cm³": 5.92}, "charge": "+1", "hydrogen_is": "two H on metals", "metals_about_the_vacant_site_in_the_perfect_film": "Zn4", "about_this_form": ["This form is a minimum in r²SCAN, but not in HSE06. Relaxing it in HSE06 in our DFT code led to another structure, with a move of 1.7 Å and a formation energy about 2.5 eV lower, whose highest electron lies in the conduction band. All values here, HSE06's included, are at r²SCAN's structure."], "electrons": "one fewer than O²⁻, OH⁻, H⁻ and H₂ need, as with a neutral H atom or a hole on O", "energy_over_the_mean_of_the_two_neighbouring_charges'_forms_in_HSE06_in_dft,_which_is_positive_if_this_form_is_never_the_stable_one_eV": 2.36, "spin's_spread": {"r²SCAN": 0.085, "LAK": 0.086, "HSE06": 0.057}, "atom_with_the_most_spin_in_its_sphere": {"r²SCAN": "O 87", "LAK": "O 87", "HSE06": "O 87"}, "nuclei,_which_are_any_H_and_the_atoms_with_the_most_spin_or_contact_density": [{"nucleus": "¹H of atom 149", "neighbours_(and_how_many_O_each_metal_has)": "Zn at 1.71 Å (3 O), Zn at 1.72 Å (4 O); nearest O at 2.35 and 2.70 Å", "spin_in_s,_p_and_d": {"r²SCAN": "0.120 0.000 0.000", "LAK": "0.117 0.000 0.000", "HSE06": "0.164 0.000 0.000"}, "isotropic_coupling_MHz": {"HSE06": 625}, "principal_values_MHz": {"HSE06": [623, 624, 627]}}, {"nucleus": "¹H of atom 150", "neighbours_(and_how_many_O_each_metal_has)": "Zn at 1.65 Å (3 O), Zn at 1.68 Å (3 O); nearest O at 2.71 and 2.74 Å", "spin_in_s,_p_and_d": {"r²SCAN": "0.001 0.000 0.000", "LAK": "0.001 0.000 0.000", "HSE06": "0.001 0.000 0.000"}, "isotropic_coupling_MHz": {"HSE06": 3.4}, "principal_values_MHz": {"HSE06": [1.3, 2.6, 6.2]}}, {"nucleus": "¹⁷O of atom 87", "neighbours_(and_how_many_O_each_metal_has)": "Zn at 1.97 Å (4 O), Zn at 2.02 Å (4 O), Zn at 2.04 Å (4 O), Zn at 2.12 Å (3 O)", "from_the_defect_Å": 2.35, "in_the_perfect_film": "Zn at 1.92 Å (4 O), Zn at 2.01 Å (4 O), Zn at 2.07 Å (4 O), Zn at 2.12 Å (5 O)", "moved_from_there_Å": 1.19, "spin_in_s,_p_and_d": {"r²SCAN": "0.005 0.146 0.000", "LAK": "0.005 0.152 0.000", "HSE06": "0.006 0.183 0.000"}, "isotropic_coupling_MHz": {"HSE06": -36}, "principal_values_MHz": {"HSE06": [-1, -2, -105]}}, {"nucleus": "¹⁷O of atom 106", "neighbours_(and_how_many_O_each_metal_has)": "Zn at 1.90 Å (3 O), Zn at 1.94 Å (4 O), Zn at 2.00 Å (4 O), In at 2.26 Å (5 O)", "from_the_defect_Å": 2.7, "in_the_perfect_film": "Zn at 1.93 Å (4 O), Zn at 2.01 Å (4 O), Zn at 2.07 Å (4 O), In at 2.10 Å (4 O)", "moved_from_there_Å": 0.41, "spin_in_s,_p_and_d": {"r²SCAN": "0.001 0.066 0.000", "LAK": "0.002 0.065 0.000", "HSE06": "0.002 0.071 0.000"}, "isotropic_coupling_MHz": {"HSE06": -8.4}, "principal_values_MHz": {"HSE06": [5.3, 5.4, -35.9]}}, {"nucleus": "⁶⁷Zn of atom 65", "neighbours": "O at 1.90, 1.91 and 1.96 Å; H at 1.71 Å; nearest metal Zn at 3.01 Å", "from_the_defect_Å": 1.71, "in_the_perfect_film": "O at 1.99, 2.01, 2.01 and 2.04 Å; nearest metal Zn at 2.83 Å", "moved_from_there_Å": 0.69, "spin_in_s,_p_and_d": {"r²SCAN": "-0.003 0.021 0.046", "LAK": "-0.003 0.020 0.048", "HSE06": "-0.004 0.027 0.045"}, "isotropic_coupling_MHz": {"HSE06": -22.1}, "principal_values_MHz": {"HSE06": [-3.6, -27.3, -35.5]}}, {"nucleus": "⁶⁷Zn of atom 18", "neighbours": "O at 1.96, 2.02, 2.07 and 2.29 Å; H at 1.72 Å; nearest metal Zn at 2.75 Å", "from_the_defect_Å": 1.72, "in_the_perfect_film": "O at 1.92, 1.96, 2.03 and 2.07 Å; nearest metal Zn at 2.80 Å", "moved_from_there_Å": 0.7, "spin_in_s,_p_and_d": {"r²SCAN": "-0.008 -0.004 0.072", "LAK": "-0.009 -0.006 0.075", "HSE06": "-0.013 -0.005 0.072"}, "isotropic_coupling_MHz": {"HSE06": -56.7}, "principal_values_MHz": {"HSE06": [-44.6, -53.1, -72.5]}}, {"nucleus": "⁶⁷Zn of atom 48", "neighbours": "O at 1.93, 1.93, 2.03 and 2.04 Å; nearest metal Zn at 2.82 Å", "from_the_defect_Å": 4.08, "in_the_perfect_film": "O at 1.95, 1.98, 2.00 and 2.11 Å; nearest metal Zn at 2.87 Å", "moved_from_there_Å": 0.32, "spin_in_s,_p_and_d": {"r²SCAN": "-0.002 0.003 0.014", "LAK": "-0.002 0.003 0.015", "HSE06": "-0.002 0.004 0.011"}, "isotropic_coupling_MHz": {"HSE06": -10.3}, "principal_values_MHz": {"HSE06": [-6.1, -12.1, -12.7]}}, {"nucleus": "¹¹⁵In of atom 5", "neighbours": "O at 2.04, 2.09, 2.11, 2.26 and 2.28 Å; nearest metal Zn at 3.05 Å", "from_the_defect_Å": 4.78, "in_the_perfect_film": "O at 2.03, 2.05, 2.05 and 2.10 Å; nearest metal Zn at 2.95 Å", "moved_from_there_Å": 0.62, "spin_in_s,_p_and_d": {"r²SCAN": "-0.002 -0.001 0.001", "LAK": "-0.001 -0.001 0.001", "HSE06": "-0.002 0.000 0.001"}, "isotropic_coupling_MHz": {"HSE06": -42.1}, "principal_values_MHz": {"HSE06": [-40.1, -42.8, -43.4]}}], "ESR_pattern's_standard_deviation_mT": {"whole": {"r²SCAN": 10.3, "LAK": 9.9, "HSE06": 12.4}, "without_the_nucleus_that_adds_most": {"r²SCAN": 6.1, "LAK": 5.9, "HSE06": 5.4}}, "run_times": ["r²SCAN single point with spin, and hyperfine couplings, in VASP (151 atoms): 1,980 s on 16 vCPUs (AMD EPYC).", "LAK single point with spin, and hyperfine couplings, in VASP (151 atoms): 1,872 s on 16 vCPUs (AMD EPYC).", "HSE06 single point with spin, and hyperfine couplings, in VASP (151 atoms): 4,186 s on 32 vCPUs (AMD EPYC)."]}